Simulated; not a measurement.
{"formula": "Ag2HfTe3", "space_group": "P2_1/m", "property": "electric field gradients and quadrupole couplings", "method": {"name": "r²SCAN+rVV10", "program": "dft", "known_error": "In our tests on 74 crystals, 83 quadrupole couplings of various elements lay typically 10% from the measured ones, and within 25% four times in five, though small ones can be far off."}, "notes": ["The gradients are for atoms at rest. Vzz is the tensor's principal value of largest size. A coupling is the size of eQVzz/h, for the isotope's tabulated quadrupole moment Q (Stone, IAEA, INDC(NDS)-0833, 2021). A site's number counts its element's sites in the structure's order.", "Spin–orbit coupling is left out, which can move the gradients at and beside Hf and Te. In our tests it moved some heavy elements' by next to nothing, and Bi's in Bi₂Se₃ by over half.", "The remaining notes are on the crystal's structure and ground state.", "r²SCAN+rVV10 puts Cu's and Ag's filled d levels too high, so such a compound's gap is typically 0.6 to 1.1 eV too narrow, and can close."], "caution": "Some of these results are doubtful; see the notes after them.", "values": {"sites": {"Ag1": {"Vzz_1e21_V_per_m2": -3.85, "asymmetry": 0.36}, "Ag2": {"Vzz_1e21_V_per_m2": 3.02, "asymmetry": 0.36}, "Hf": {"Vzz_1e21_V_per_m2": 8.06, "asymmetry": 0.86, "Vzz_axis": "at 48° to its shortest bond (to Te)", "isotope": "177Hf", "quadrupole_coupling_size_MHz": 657, "highest_NQR_line_MHz": 130}, "Te1": {"Vzz_1e21_V_per_m2": 18.7, "asymmetry": 0.64}, "Te2": {"Vzz_1e21_V_per_m2": 23.1, "asymmetry": 0.99}, "Te3": {"Vzz_1e21_V_per_m2": 21.9, "asymmetry": 0.06}}}, "structure": {"cell": {"a": 7.805, "b": 4.068, "c": 10.898, "beta": 99.81}, "sites": [["Ag", "2e", 0.0631, 0.25, 0.4263], ["Ag", "2e", 0.5958, 0.25, 0.0776], ["Hf", "2e", 0.2349, 0.25, 0.7121], ["Te", "2e", 0.5786, 0.25, 0.8136], ["Te", "2e", 0.7003, 0.25, 0.4719], ["Te", "2e", 0.9502, 0.25, 0.169]], "relaxed_in": "r²SCAN+rVV10", "starting_structure": "a calculated one from the Alexandria database"}, "ground_state": {"method": "r²SCAN+rVV10", "program": "dft", "energy_above_hull_meV_per_atom": 60, "magnetic_order": "none"}, "notes_on_the_results": {"notes": ["Where the asymmetry is near 1, Vzz's sign and axis say little.", "The remaining notes are on the crystal's structure and ground state.", "Another structure of this formula, one built by analogy with a form of Cu₂HfTe₃, in space group C2/m, lies 37 meV per atom below the crystal."]}, "run_times": {"this_property": ["r²SCAN+rVV10 single point with electric field gradients (12 atoms, 120 k-points): 13 s on 16 vCPUs (AMD EPYC)."]}}